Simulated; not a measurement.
{"formula": "Cs2MgTe2", "space_group": "Ibam", "property": "refractive index and optical absorption", "method": {"name": "r²SCAN+rVV10 by independent particles, moved to HSE06's gap, without excitons, local fields, phonons or spin–orbit coupling", "program": "dft", "known_error": "In our tests on 54 crystals with direct gaps over 1.2 eV, it missed the refractive index measured below the gap by 3% on average, while Abbe numbers were about a quarter too high, and absorption near the edge was often only half the measured."}, "notes": ["If p, d or f levels of Te form a band edge, spin–orbit coupling mixes them, which can brighten a weak or forbidden transition, though not one that parity forbids, and can shrink the spread between polarisations.", "The onsets share the error of HSE06's gap. In our tests on 150 semiconductors to which it gave 1 to 4 eV, HSE06 missed the measured gap by 0.3 eV on average, and was up to about 1 eV too narrow in ionic ones.", "The remaining notes are on the crystal's structure and ground state.", "The gap in r²SCAN+rVV10 is typically 20 to 30% too narrow, by our tests."], "caution": "Some of these results are doubtful; see the notes after them.", "values": {"refractive_index_at_long_wavelengths": 2.07, "electronic_permittivity": 4.27, "refractive_index_at_589_nm": 2.18, "refractive_index_at_589_nm_by_polarisation": {"along a": 2.16, "along b": 2.17, "along c": 2.22}, "birefringence_at_long_wavelengths": 0.046, "birefringence_at_589_nm": 0.06, "abbe_number": 12, "onset_of_direct_absorption_at_1_per_μm_eV": 3.45, "onset_above_band_gap_eV": 0.33, "onset_of_direct_absorption_at_10_per_μm_eV": 3.9, "direct_absorption_at_589_nm_per_μm": 0, "efficiency_of_an_ideal_solar_cell_0.5_μm_thick_by_direct_absorption_percent": 1.4}, "structure": {"cell": {"a": 7.98, "b": 15.29, "c": 7.247}, "sites": [["Cs", "8j", 0.1666, 0.3536, 0], ["Mg", "4a", 0, 0, 0.25], ["Te", "8j", 0.1868, 0.1018, 0]], "relaxed_in": "r²SCAN+rVV10", "starting_structure": "a calculated one, made by putting other elements into a structure from the Materials Project or the Crystallography Open Database and relaxing it with the learned potential PET-OMat"}, "ground_state": {"method": "r²SCAN+rVV10", "program": "dft", "energy_above_hull_meV_per_atom": 0, "magnetic_order": "none"}, "notes_on_the_results": {"notes": ["Every transition is moved up by 0.36 eV, which makes the least direct gap 3.38 eV, as in HSE06. The band gap in HSE06 is 3.12 eV, and without phonons nothing is absorbed between the two.", "The transition across r²SCAN+rVV10's least direct gap, at Γ, is forbidden or nearly so: its Kane energy 2|p|²/m is under 0.01 eV. The first transition at that point whose mean Kane energy is 1 eV or more lies 0.10 eV higher.", "Some polarisation reaches 1 per μm at 3.40 eV, and at 3.50 eV all of them do, a spread of 0.10 eV. By axis, it is first reached at 3.50 eV along a, 3.48 eV along b and 3.40 eV along c.", "Up to 10 eV, the mean ε₂, smoothed by 0.1 eV, has a peak of 8.5 at 5.3 eV.", "Sunlight (AM1.5G) offers 1.3 mA/cm² above the band gap of 3.12 eV, of which a film 500 nm thick on a mirror, with no reflection at its front, absorbs 0.5 by direct transitions. With only the radiative loss of a perfect absorber with that gap, a film's efficiency would be 1.4%.", "Spin–orbit coupling, which is left out, narrows the least direct gap by 0.20 eV, and may move the onsets by as much."]}, "run_times": {"this_property": ["HSE06 single point with band energies (10 atoms, 32 k-points, bands at 3 k-points): 33 s on 16 vCPUs (Intel Xeon).", "r²SCAN+rVV10 single point with independent-particle optics (10 atoms, 48 k-points, 133 bands, k·p interpolation between the k-points): 35 s on 4 vCPUs (AMD EPYC).", "r²SCAN+rVV10 single point with independent-particle optics (10 atoms, 48 k-points, 1 k-point for the optics, 28 empty bands): 24 s on 4 vCPUs (AMD EPYC).", "Together these used 13 vCPU-minutes."]}}